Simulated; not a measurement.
{"formula": "Na2MgCoF7", "space_group": "Imma", "property": "refractive index and optical absorption", "method": {"name": "r²SCAN+U by independent particles, moved to HSE06's gap, without excitons, local fields, phonons or spin–orbit coupling", "program": "dft", "known_error": "We have no test on magnets, and in our tests on 54 other crystals with direct gaps over 1.2 eV, it missed the refractive index measured below the gap by 3% on average."}, "notes": ["In a magnet one shift for all transitions is crude, and those within an ion's own shell, which colour many such crystals, are missing. Its magnetic order, with its orbitals, has less symmetry than the given structure, and so adds to any difference between polarisations. Domains, or warmth, would average that part out.", "The onsets share the error of HSE06's gap. In our tests on 44 magnetic insulators of 3d metals, HSE06 missed the measured gap, mostly an edge of absorption, by 0.7 eV on average, and was usually too wide.", "Coordinates of k are in the reciprocal axes of the conventional cell.", "The remaining notes are on the crystal's structure and ground state.", "In our tests on five chlorides and bromides, the gap in r²SCAN with a U was up to 1.5 eV too narrow. We have tested no fluoride, whose gap may be several eV too narrow.", "r²SCAN+U can choose the wrong magnetic order, or give one to a crystal that really has none."], "caution": "Some of these results are doubtful; see the notes after them.", "structure": {"cell": {"a": 7.167, "b": 10.204, "c": 7.337}, "sites": [["Na", "4a", 0, 0, 0], ["Na", "4c", 0.25, 0.25, 0.25], ["Mg", "4d", 0.25, 0.25, 0.75], ["Co", "4b", 0, 0, 0.5], ["F", "4e", 0, 0.25, 0.8443], ["F", "8h", 0, 0.0919, 0.2721], ["F", "16j", 0.2005, 0.1163, 0.5622]], "relaxed_in": "r²SCAN+U (U = 2.3 eV on Co)", "starting_structure": "a guess, made by putting other elements into another crystal's structure, and relaxing or resizing it with learned potentials"}, "values": {"refractive_index_at_long_wavelengths": 1.44, "electronic_permittivity": 2.08, "refractive_index_at_589_nm": 1.46, "birefringence_at_long_wavelengths": 0.005, "birefringence_at_589_nm": 0.007, "abbe_number": 37, "onset_of_direct_absorption_at_1_per_μm_eV": 4.35, "onset_above_band_gap_eV": 0.02, "onset_of_direct_absorption_at_10_per_μm_eV": 5.18, "direct_absorption_at_589_nm_per_μm": 0, "efficiency_of_an_ideal_solar_cell_0.5_μm_thick_by_direct_absorption_percent": 0.0}, "ground_state": {"method": "r²SCAN+U", "program": "dft", "energy_above_hull_meV_per_atom": 6, "magnetic_order": "antiferromagnetic"}, "notes_on_the_results": {"notes": ["Every transition is moved up by 1.65 eV, which makes the least direct gap 4.34 eV, as in HSE06. That is also its band gap, to within 0.02 eV.", "The transition across r²SCAN+U's least direct gap, at a point near k = (0.5, 0.44, 0.5), is forbidden or nearly so: its Kane energy 2|p|²/m is under 0.01 eV. No transition at that point up to 3.0 eV higher has a mean Kane energy of 1 eV.", "Some polarisation reaches 1 per μm at 4.34 eV, but from 4.66 to 4.84 eV none does, and only at 4.85 eV do they all. By axis, it is first reached at 4.34 eV along a, 4.35 eV along b and 4.85 eV along c. In between, the strongest absorption falls back to 0.00 per μm, at 4.75 eV.", "Up to 11 eV, the mean ε₂, smoothed by 0.1 eV, has peaks of 1.2 at 5.4 eV, 1.3 at 7.4 eV, 0.81 at 8.1 eV and 0.56 at 9.4 eV.", "The order of its spins splits polarisations that the given structure makes alike, so the spread of the onsets is unsure, and the birefringence may owe something to that order.", "A weaker band lies below the main absorption, and the onset at 1 per μm may be either's."]}, "run_times": {"this_property": ["HSE06 single point with band energies (22 atoms, 3×3×3 k-mesh, bands at 6 k-points, spin-polarised): 2.7 min on 16 vCPUs (Intel Xeon).", "r²SCAN+U single point with independent-particle optics (22 atoms, 144 k-points, 165 bands, k·p interpolation between the k-points, spin-polarised): 3.9 min on 16 vCPUs (Intel Xeon).", "r²SCAN+U single point with independent-particle optics (22 atoms, 144 k-points, 1 k-point for the optics, 44 empty bands, spin-polarised): 2.2 min on 16 vCPUs (Intel Xeon).", "Together these used 2.3 vCPU-hours."]}}